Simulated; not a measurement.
{"formula": "TiMnAu6", "space_group": "C2/m", "property": "magnetic ground state among collinear orders", "method": {"name": "r²SCAN", "program": "dft", "known_error": "On metals of V to Ni other than oxides and halides in our tests, it told rightly whether a magnet has a net moment or is an antiferromagnet in 82 of 96, made strong magnets' net moments 14% too large on average, and gave moments to 13 of 22 that have no magnetic order. Its competing phases and elements may have used any of our builds. Put on one zero, their energies agreed within 0.13 meV per atom in nine of ten, but about one magnetic run in fifty ended in another state."}, "notes": ["The moments are spins alone, and a site's is that within a sphere whose radius is about 0.4 of its atom's shortest bond.", "A label such as Au2 counts that element's sites, in the structure's order.", "The values with spin–orbit coupling rest on a further run, with no atom moved and the spins started along c. All the others leave it out.", "Moments that are too large can reverse the polarisation's sign, as they do in iron.", "In our tests r²SCAN made most magnetic metals' net moments too large, a few by over half. A weak moment can be several times too large, and even a large one may not be real."], "caution": "Some of these results are doubtful; see the notes after them.", "structure": {"cell": {"a": 8.99, "b": 4.109, "c": 8.277, "beta": 117.45}, "sites": [["Ti", "2a", 0, 0, 0], ["Mn", "2c", 0, 0, 0.5], ["Au", "4i", 0.2498, 0, 0.8776], ["Au", "4i", 0.2515, 0, 0.3735], ["Au", "4i", 0.497, 0, 0.7524]], "relaxed_in": "r²SCAN", "starting_structure": "a calculated one from the Alexandria database"}, "values": {"magnetic_order": "ferromagnetic", "kind_of_order_is_decided_in_this_method": false, "net_moment_μB_per_formula_unit": 4.68, "magnetisation_T": 0.4, "site_moments_μB": {"Ti": 0.14, "Mn": 4.35, "Au2": 0.04}, "spin_polarisation_at_fermi_level_percent": -1, "with_spin_orbit": {"sizes_of_spin_moments_μB": {"Mn": 4.34}, "net_spin_moment_μB_per_formula_unit": 4.52}, "without_it_on_the_same_k_points": {"sizes_of_spin_moments_μB": {"Mn": 4.35}, "net_spin_moment_μB_per_formula_unit": 4.48}, "list_of_orders": [{"order": "parallel spins", "energy_meV_per_magnetic_atom": 0}, {"order": "spins opposed in all of the Mn–Mn pairs at 4.11 Å, half at 4.94 Å and half at 7.66 Å", "energy_meV_per_magnetic_atom": 3.1}, {"order": "spins opposed in none of the Mn–Mn pairs at 4.11 Å, none at 4.94 Å and all at 7.66 Å", "energy_meV_per_magnetic_atom": 8.2}, {"order": "spins opposed in none of the Mn–Mn pairs at 4.11 Å, all at 4.94 Å and all at 7.66 Å", "energy_meV_per_magnetic_atom": 11.1}]}, "ground_state": {"method": "r²SCAN", "program": "dft", "energy_above_hull_meV_per_atom": 42}, "notes_on_the_results": {"notes": ["By their coarse meshes of k-points, the list's energies can be several meV off.", "The polarisation is averaged over about 0.1 eV, and is negative since it favours the minority spin.", "The magnetic order is undecided, since the lowest states are too close to rank with confidence. One of them has opposed spins and no net moment, and the values are for another.", "This is the lowest state found from six collinear starts. The list's distances and energies, per Mn, are from rougher runs with fewer k-points, on the structure relaxed from parallel spins. With the two compared states relaxed and with the full k-points, the best other state lies 0.6 meV per Mn higher. The list leaves out further states, from +16.4 up."]}}